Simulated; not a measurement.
{"formula": "WCl6", "space_group": "R-3", "property": "relaxed structure and ground state", "method": {"name": "vdW-DF3-opt2", "program": "VASP 6.6.1", "in_general": "The crystal is relaxed with density functional theory in VASP, a plane-wave PAW code, using vdW-DF3-opt2, a nonlocal van der Waals functional, with spin. DFT starts from a learned potential's guess (PET-MAD or PET-OMat) where that lies near the starting structure, and from the starting structure too where the guess goes far. A few collinear magnetic orders are tried wherever a moment survives, and the relaxation keeps the starting symmetry unless such an order lowers it. All this is at 0 K, for perfectly ordered crystals, without zero-point energy, spin–orbit coupling or a Hubbard U. VASP gives the energies, forces and stresses, and our own optimiser moves the atoms and the cell, with the stress corrected for the finite cutoff."}, "structure": {"cell": {"a": 6.02, "c": 16.523}, "sites": [["W", "3a", 0, 0, 0], ["Cl", "18f", 0.0032, 0.3136, 0.0804]], "relaxed_in": "vdW-DF3-opt2", "starting_structure": "a measured one from the Crystallography Open Database", "before_relaxation": {"space_group": "R-3", "cell": {"a": 6.088, "c": 16.68}, "sites": [["W", "3a", 0, 0, 0], ["Cl", "18f", 0, 0.295, 0.08]]}}, "values": {"volume_Å3_per_atom": 24.69, "density_g_per_cm3": 3.81, "formation_energy_eV_per_atom": -1.071, "band_gap_eV": 1.53, "least_direct_gap_eV": 1.53, "magnetic_order": "none"}, "measured": ["Measured at an unlisted temperature: a = 6.088 Å and c = 16.680 Å (Recueil des Travaux Chimiques des Pays-Bas et de la Belgique 62, 197, 1943; COD 1537510). Cells that old were often given in kX units, and so may be 0.2% too short. The relaxed volume is 3.1% smaller. In the measured cell, the relaxed fractional coordinates put every atom within 0.11 Å of its measured place. One W atom's 6 nearest Cl in the measured crystal lie at a mean of 2.24 Å, and in the relaxed one the same atoms lie at a mean of 2.30 Å. Either the calculation or the measurement may be at fault, since published coordinates are often much less sure than the cell."], "notes_on_the_results": {"notes": ["Relaxed WCl₆: space group R-3, 7 atoms in the primitive cell, 24.69 Å³ per atom, 3.81 g/cm³", "Neighbours: W has 6 Cl at 2.30 Å [WCl₆ octahedron]. Cl has 1 W at 2.30 Å.", "The strongest bonds, judged by their lengths, form separate WCl₆ groups, and the shortest contact between those is Cl–Cl at 3.44 Å.", "Formation energy: −1.071 eV per atom, from bcc W (space group Im-3m) and Cl₂ molecules.", "Magnetism: no moments survive from a start with parallel spins.", "Band gap (vdW-DF3-opt2): 1.53 eV, direct, at Γ. The valence bands are as high at a point near k = (0.14, 0.05, 0), to within 0.01 eV. Here k is in the reciprocal axes of the conventional cell."]}, "run_times": {"this_calculation": ["VASP, vdW-DF3-opt2 single point (7 atoms, 3×3×3 k-mesh, spin-polarised, light settings): 32 s on 16 vCPUs (AMD EPYC).", "The learned potential PET-OMat, finite-difference Hessian to precondition DFT's relaxation, 2 runs (7 atoms): 7 to 12 s each on 4 vCPUs (AMD EPYC).", "VASP, vdW-DF3-opt2 relaxation, 2 runs (7 atoms): 95 s (3×3×3 k-mesh, 5 steps) and 2.7 min (5×5×5 k-mesh, 3 steps) on 16 vCPUs (AMD EPYC).", "VASP, vdW-DF3-opt2 single point with band energies, 2 runs (7 atoms, 4×4×4 k-mesh): 41 s (bands at 42 k-points) and 69 s (bands at 122 k-points) on 16 vCPUs (AMD EPYC).", "Together these used 1.8 vCPU-hours."]}}